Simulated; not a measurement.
{"material": "I4/mmm La₂BiO₂(103) on I4₁md TaP(001)", "family": "joints between two conductors", "design": {"substrate": "TaP", "film": "La2BiO2", "fit": 1}, "method": "One abrupt interface between two stoichiometric slabs in vacuum, at 0 K, with the film strained to the substrate. Indices are on the axes of each space group's standard setting. Each crystal was relaxed beforehand in r²SCAN+rVV10 in VASP. The learned potential PET-MAD ranked its faces and endings, and with D3 chose the arrangement, and but for magnetic metals and some other magnets set the film's thinning and inner displacements and each slab's far face, which DFT holds as they are. On earlier builds of our DFT code (PAW, 480 eV, dipole correction), r²SCAN+rVV10 first relaxed up to 6 Å on each side of the interface, and the same atoms of each slab alone, for up to three pairs of endings. The reported pair is the one that then had the highest work of separation less the cost of its two cuts, which is the potential's less what the bare slabs gain in DFT. The (001) of TaP is cut with its metal outermost. Wherever its bare slab's outer plane isn't yet wholly of P, the method starts that slab again with its outer bilayer slid and turned over, so that each Ta lies over an atom of P in the next bilayer, and each P over one of Ta. The film is then joined to the substrate again. PET-MAD, with D3, tries 48 placings of the two relaxed slabs as rigid bodies, and r²SCAN+rVV10 relaxes the best. That cell ends 0.06 J/m² above the first, so the first is reported. In the reported joined cell, TaP's outer plane is still wholly of Ta. The other bare slab is the search's own, and may not be its lowest.", "check_against_measurements": {"summary": "The works were compared with published values for 30 pairs. The 6 pairs of solid elements, whose values rest on estimated surface energies, were 0.27 J/m² off (root mean square), but the 24 of a metal on a carbide, nitride or boride, mostly measured as liquid drops and then raised by 28% (the median by which the solid metals' calculated surface energies exceed their liquids' measured surface tensions), were 1.3 J/m² too high on average, and their differences hardly beat predicting none (1.15 against 1.26 J/m²). The work functions of 41 faces, nearly all of elements, were 0.31 eV off, and 0.11 eV too low on average. Works between other compounds, and the distance, are unchecked. About a fifth of the library was added after this comparison: most of its magnets, ordered alloys and semimetals, every crystal of over 24 atoms, and those with Pr, Nd or a noble gas.", "properties": {"work of separation": {"bar": "missed, with an error in a change of 1.18 J/m², against a bar of 0.45 and 1.44 for predicting no change", "least_change_taken_as_resolved": "1.45 J/m²"}, "contact potential": {"bar": "missed, with an error in a change of 0.41 eV, against a bar of 0.30 and 0.82 for predicting no change", "least_change_taken_as_resolved": "0.45 eV"}}}, "warnings": ["Nothing tests how far the two crystals would react in time, or whether this interface could be grown. Other faces, endings or oxygen contents can give very different values."], "caution": "Some of these results are doubtful; see the notes after them.", "substrate": {"formula": "TaP", "space_group": "I4_1md", "lattice_lengths_A": [3.318, 3.318, 11.35], "face": "(001)", "cells_in_the_ending": 1, "outer_planes_before_relaxing": "Ta, P at 0.9 Å, Ta at 2.8 Å", "on_the_relaxed_bare_face": "each element's outermost atom lies at a depth of 0.0 Å for P and 0.9 Å for Ta", "bare_work_function_eV": 4.45}, "film": {"formula": "La2BiO2", "space_group": "I4/mmm", "lattice_lengths_A": [4.058, 4.058, 14.129], "face": "(103)", "cells_in_the_ending": 1, "outer_planes_before_relaxing": "O, La₂Bi at 0.8 Å, O at 1.5 Å", "on_the_relaxed_bare_face": "each element's outermost atom lies at a depth of 0.0 Å for O, 0.7 Å for Bi and 0.7 Å for La", "note": "The lattice lengths are the unstrained crystal's, and the bare levels the strained film's.", "bare_work_function_eV": 3.63}, "fit": "3 cells of La₂BiO₂(103) on 10 of TaP(001), with [3-1-1] along [110], in 110.1 Å² and 160 atoms; the film is strained by −0.7% and −2.4% in the plane and +1.8% along its normal", "values": {"work_of_separation_J_per_m2": 0.86, "shortest_distance_across_A": null, "contact_potential_eV": -0.82}, "standard_errors": {}, "definitions": {"work_of_separation_J_per_m2": "The energy to part the interface into two relaxed slabs, with the film still strained.", "shortest_distance_across_A": "The shortest distance between an atom of the substrate and one of the film.", "contact_potential_eV": "The film's work function less the substrate's, on the bare faces that join."}, "search": ["the learned potential PET-MAD, with D3's dispersion, relaxed 32 placings, and has a work of separation of 2.59 J/m² for this one, against its own bare slabs", "TaP ends, before relaxing and in one cell of its face, in Ta, P at 0.9 Å, Ta at 2.8 Å", "La₂BiO₂ ends, before relaxing and in one cell of its face, in O, La₂Bi at 0.8 Å, O at 1.5 Å"], "other_endings": [], "bonding": null, "structure": {"cell_A": [[-6.635, 6.635, 0.0], [-9.953, -6.635, 0.0], [0.0, 0.0, 38.4]], "symbols": "P Ta P Ta P Ta P Ta P Ta P Ta P Ta P Ta P Ta P Ta P Ta P Ta P Ta P Ta P Ta P Ta P Ta P Ta P Ta P Ta P Ta P Ta P Ta P Ta P Ta P Ta P Ta P Ta P Ta P Ta P Ta P Ta P Ta P Ta P Ta P Ta P Ta P Ta P Ta P Ta P Ta P Ta P Ta P Ta P Ta P Ta P Ta P Ta P Ta P Ta O La Bi La O O La Bi La O O La Bi La O O La Bi La O O La Bi La O O La Bi La O O La Bi La O O La Bi La O O La Bi La O O La Bi La O O La Bi La O O La Bi La O", "substrate_atoms": 100, "positions_from_the_learned_potential_A": [[-11.61, 1.65, 6.68], [-13.26, -0.01, 7.59], [-13.27, 1.65, 9.53], [-11.61, -0.01, 10.5], [-13.27, 0.0, 12.37], [-11.61, 1.66, 13.31], [-11.61, -0.0, 15.2], [-13.28, 1.64, 16.13], [-11.63, 1.66, 18.02], [-9.94, 3.28, 18.84], [-8.29, -1.67, 6.68], [-9.95, -3.33, 7.59], [-9.95, -1.67, 9.53], [-8.29, -3.33, 10.5], [-9.95, -3.32, 12.37], [-8.29, -1.66, 13.31], [-8.3, -3.32, 15.21], [-9.96, -1.67, 16.14], [-8.34, -1.71, 18.09], [-6.68, 0.03, 18.67], [-8.29, 1.65, 6.68], [-9.95, -0.01, 7.59], [-9.95, 1.65, 9.53], [-8.29, -0.01, 10.5], [-9.95, 0.0, 12.37], [-8.29, 1.66, 13.31], [-8.3, -0.0, 15.21], [-9.96, 1.67, 16.12], [-8.29, 1.71, 17.99], [-6.63, 3.39, 18.9], [-8.29, 4.96, 6.68], [-9.95, 3.3, 7.59], [-3.32, -1.67, 9.53], [-8.29, 3.31, 10.5], [-9.95, 3.32, 12.37], [-8.29, 4.98, 13.31], [-8.3, 3.32, 15.2], [-3.32, -1.66, 16.14], [-8.28, 5.02, 18.06], [-9.95, -6.54, 18.95], [-4.97, -1.67, 6.68], [-6.63, -3.33, 7.59], [-6.63, -1.67, 9.53], [-11.61, 3.31, 10.5], [-6.64, -3.32, 12.37], [-4.98, -1.66, 13.31], [-4.99, -3.31, 15.21], [-6.65, -1.66, 16.15], [-4.97, -1.67, 18.05], [-3.34, -0.03, 18.91], [-4.97, 1.65, 6.68], [-6.63, -0.01, 7.59], [-6.63, 1.65, 9.53], [-4.98, -0.01, 10.5], [-6.64, 0.0, 12.37], [-4.98, 1.66, 13.31], [-4.98, -0.01, 15.21], [-6.63, 1.66, 16.13], [-4.97, 1.7, 18.09], [-13.32, -3.23, 18.79], [-4.97, 4.96, 6.68], [-6.63, 3.3, 7.59], [-6.63, 4.97, 9.53], [-4.98, 3.31, 10.5], [-6.64, 3.32, 12.37], [-14.93, -1.66, 13.31], [-4.99, 3.33, 15.2], [-6.67, 4.99, 16.11], [-14.97, -1.58, 17.95], [-13.24, -0.03, 18.94], [-1.66, 1.65, 6.68], [-3.31, -0.01, 7.59], [-3.32, 1.65, 9.53], [-1.66, -0.01, 10.5], [-3.32, 0.0, 12.37], [-11.61, -4.98, 13.31], [-1.68, 0.01, 15.2], [-3.35, 1.67, 16.12], [-1.75, 1.66, 18.0], [-9.98, -3.46, 18.84], [-11.61, -1.67, 6.68], [-3.31, 3.3, 7.59], [-13.27, -1.67, 9.53], [-11.61, -3.33, 10.5], [-13.27, -3.32, 12.37], [-11.61, -1.66, 13.31], [-11.61, -3.32, 15.2], [-13.25, -1.66, 16.14], [-11.56, -1.67, 18.08], [-9.94, 0.05, 18.85], [-8.29, -4.99, 6.68], [-6.63, 6.62, 7.59], [-9.95, -4.99, 9.53], [-14.93, -0.01, 10.5], [-9.95, -6.64, 12.37], [-8.29, -4.98, 13.31], [-14.93, -0.0, 15.2], [-9.95, -4.98, 16.16], [-8.21, -5.0, 18.06], [-6.61, -3.28, 18.93], [-6.97, -2.7, 31.72], [-12.42, 2.13, 30.79], [-9.07, 0.59, 30.63], [-9.16, -3.01, 31.05], [-7.97, -4.82, 30.11], [-12.32, 1.96, 28.51], [-11.08, 0.07, 27.71], [-7.85, -1.28, 27.99], [-7.86, -5.0, 27.68], [-9.96, 1.99, 26.92], [-10.85, -0.29, 25.4], [-9.59, -2.21, 24.73], [-6.25, -3.51, 24.67], [-9.72, 1.59, 24.58], [-8.48, -0.33, 23.83], [-9.33, -2.76, 22.42], [-8.09, -4.68, 21.71], [-11.44, 0.59, 21.35], [-8.15, -0.95, 21.59], [-6.79, -2.92, 20.9], [-10.29, -4.91, 31.72], [-15.74, -0.08, 30.79], [-12.38, -1.63, 30.63], [-2.53, 1.41, 31.05], [-1.34, -0.39, 30.11], [-15.63, -0.25, 28.51], [-14.4, -2.14, 27.71], [-11.17, -3.49, 27.99], [-1.22, -0.58, 27.68], [-13.28, -0.22, 26.92], [-4.23, 4.15, 25.39], [-2.99, 2.26, 24.74], [-9.64, -5.81, 24.69], [-13.04, -0.59, 24.61], [-11.79, -2.49, 23.92], [-2.67, 1.91, 22.41], [-1.44, 0.01, 21.9], [-14.88, -1.6, 21.07], [-11.53, -2.82, 21.63], [-10.14, -4.91, 20.52], [-3.65, -0.49, 31.72], [-9.1, 4.35, 30.79], [-5.75, 2.8, 30.63], [-5.84, -0.8, 31.05], [-4.65, -2.6, 30.11], [-9.0, 4.17, 28.51], [-7.76, 2.28, 27.71], [-4.53, 0.93, 27.99], [-4.54, -2.79, 27.68], [-6.64, 4.21, 26.92], [-7.55, 1.94, 25.37], [-6.3, 0.06, 24.67], [-3.12, -1.41, 24.7], [-6.43, 3.85, 24.6], [-5.17, 1.97, 23.84], [-6.01, -0.36, 22.33], [-4.7, -2.2, 21.72], [-8.25, 2.86, 21.33], [-4.91, 1.58, 21.56], [-3.51, -0.26, 20.88]], "relaxed_positions_A": [[-11.61, 1.65, 6.68], [-13.26, -0.01, 7.59], [-13.27, 1.65, 9.53], [-11.61, -0.01, 10.5], [-13.27, 0.0, 12.37], [-11.61, 1.66, 13.31], [-11.6, -0.01, 15.19], [-13.28, 1.65, 16.14], [-11.6, 1.6, 17.99], [-9.99, 3.2, 19.0], [-8.29, -1.67, 6.68], [-9.95, -3.33, 7.59], [-9.95, -1.67, 9.53], [-8.29, -3.33, 10.5], [-9.95, -3.32, 12.37], [-8.29, -1.66, 13.31], [-8.29, -3.32, 15.2], [-9.94, -1.68, 16.14], [-8.29, -1.8, 18.11], [-6.7, 0.0, 18.7], [-8.29, 1.65, 6.68], [-9.95, -0.01, 7.59], [-9.95, 1.65, 9.53], [-8.29, -0.01, 10.5], [-9.95, 0.0, 12.37], [-8.29, 1.66, 13.31], [-8.28, -0.01, 15.21], [-9.94, 1.65, 16.13], [-8.3, 1.71, 18.06], [-6.62, 3.4, 19.02], [-8.29, 4.96, 6.68], [-9.95, 3.3, 7.59], [-3.32, -1.67, 9.53], [-8.29, 3.31, 10.5], [-9.95, 3.32, 12.37], [-8.29, 4.98, 13.31], [-8.29, 3.32, 15.2], [-3.31, -1.67, 16.16], [-8.31, 4.99, 18.11], [-9.95, -6.55, 18.99], [-4.97, -1.67, 6.68], [-6.63, -3.33, 7.59], [-6.63, -1.67, 9.53], [-11.61, 3.31, 10.5], [-6.64, -3.32, 12.37], [-4.98, -1.66, 13.31], [-4.97, -3.32, 15.21], [-6.62, -1.67, 16.17], [-4.94, -1.69, 18.08], [-3.33, -0.04, 19.0], [-4.97, 1.65, 6.68], [-6.63, -0.01, 7.59], [-6.63, 1.65, 9.53], [-4.98, -0.01, 10.5], [-6.64, 0.0, 12.37], [-4.98, 1.66, 13.31], [-4.98, -0.0, 15.21], [-6.63, 1.66, 16.17], [-4.97, 1.69, 18.16], [-13.31, -3.22, 18.83], [-4.97, 4.96, 6.68], [-6.63, 3.3, 7.59], [-6.63, 4.97, 9.53], [-4.98, 3.31, 10.5], [-6.64, 3.32, 12.37], [-14.93, -1.66, 13.31], [-4.99, 3.33, 15.2], [-6.67, 4.99, 16.15], [-14.97, -1.58, 17.99], [-13.25, -0.01, 18.94], [-1.66, 1.65, 6.68], [-3.31, -0.01, 7.59], [-3.32, 1.65, 9.53], [-1.66, -0.01, 10.5], [-3.32, 0.0, 12.37], [-11.61, -4.98, 13.31], [-1.68, 0.01, 15.21], [-3.35, 1.67, 16.15], [-1.76, 1.65, 18.03], [-10.03, -3.43, 18.9], [-11.61, -1.67, 6.68], [-3.31, 3.3, 7.59], [-13.27, -1.67, 9.53], [-11.61, -3.33, 10.5], [-13.27, -3.32, 12.37], [-11.61, -1.66, 13.31], [-11.61, -3.32, 15.2], [-13.27, -1.65, 16.13], [-11.59, -1.66, 18.06], [-9.88, -0.04, 18.84], [-8.29, -4.99, 6.68], [-6.63, 6.62, 7.59], [-9.95, -4.99, 9.53], [-14.93, -0.01, 10.5], [-9.95, -6.64, 12.37], [-8.29, -4.98, 13.31], [-14.95, 0.0, 15.2], [-9.95, -4.97, 16.17], [-8.22, -4.96, 18.09], [-6.49, -3.32, 19.09], [-6.98, -2.57, 31.87], [-12.43, 2.27, 30.94], [-9.08, 0.72, 30.78], [-9.17, -2.88, 31.19], [-7.98, -4.68, 30.25], [-12.33, 2.09, 28.65], [-11.09, 0.21, 27.85], [-7.86, -1.15, 28.13], [-7.87, -4.87, 27.82], [-9.97, 2.13, 27.06], [-10.85, -0.16, 25.52], [-9.6, -2.1, 24.88], [-6.32, -3.48, 24.79], [-9.71, 1.71, 24.7], [-8.48, -0.23, 23.99], [-9.32, -2.66, 22.55], [-8.12, -4.57, 21.85], [-11.36, 0.97, 21.17], [-8.16, -0.79, 21.68], [-6.84, -2.82, 21.0], [-10.3, -4.78, 31.87], [-15.75, 0.06, 30.94], [-12.4, -1.49, 30.78], [-2.54, 1.55, 31.19], [-1.35, -0.26, 30.25], [-15.65, -0.12, 28.65], [-14.41, -2.01, 27.85], [-11.18, -3.36, 28.13], [-1.23, -0.44, 27.82], [-13.29, -0.08, 27.06], [-4.23, 4.28, 25.5], [-2.97, 2.37, 24.84], [-9.64, -5.71, 24.81], [-13.04, -0.46, 24.75], [-11.8, -2.34, 24.0], [-2.64, 1.97, 22.52], [-1.43, 0.04, 21.94], [-14.84, -1.52, 21.07], [-11.5, -2.76, 21.7], [-10.11, -4.85, 20.55], [-3.67, -0.36, 31.87], [-9.12, 4.48, 30.94], [-5.76, 2.93, 30.78], [-5.86, -0.66, 31.19], [-4.67, -2.47, 30.25], [-9.01, 4.3, 28.65], [-7.78, 2.42, 27.85], [-4.54, 1.06, 28.13], [-4.55, -2.65, 27.82], [-6.66, 4.34, 27.06], [-7.55, 2.04, 25.5], [-6.3, 0.15, 24.81], [-3.08, -1.25, 24.86], [-6.42, 3.94, 24.71], [-5.15, 2.06, 23.98], [-6.01, -0.29, 22.45], [-4.7, -2.15, 21.9], [-8.17, 3.06, 21.55], [-4.88, 1.64, 21.66], [-3.54, -0.25, 20.98]], "largest_force_eV_per_A": 0.059}, "notes_on_the_results": {"warnings": ["TaP has few states at its Fermi level, which its faces, strain or doping can therefore move, and it's calculated without spin–orbit coupling.", "Alone, the slab of TaP has rearranged, moving an atom of Ta by 2.0 Å. Its bare levels are that slab's, and the work is measured against it.", "The new slab is one more start, and not a search of the face's reconstructions, and the second joined cell is one more placing. A lower joined cell would have a higher work, and could have another line-up and dipole. The comparison with measurements had each search's own bare slabs and joined cell, so it doesn't test a work that is found this way.", "The two joined cells are within 0.15 J/m² of each other, so either may form."], "why_null": "Values of shortest_distance_across_A and bonding that aren't known to be sound are left out."}, "run_times": ["structure search with the learned potential PET-MAD and D3 (160 atoms): 142 s on 16 vCPUs (Intel Xeon).", "r²SCAN+rVV10 relaxation of a slab in our DFT code, 3 runs (60 to 160 atoms): 255 to 1,338 s each on 16 vCPUs (Intel Xeon).", "r²SCAN+rVV10 single point of a slab in our DFT code (160 atoms): 299 s on 60 vCPUs (AMD EPYC).", "r²SCAN+rVV10 single point of a slab in our DFT code, 2 runs (60 to 100 atoms): 207 to 309 s each on 16 vCPUs (Intel Xeon).", "r²SCAN+rVV10 single point of a slab in our DFT code, 2 runs (160 atoms): 566 to 570 s each on 32 vCPUs (AMD EPYC).", "r²SCAN+rVV10 single point of a slab in our DFT code, 3 runs (60 to 100 atoms): 144 to 280 s each on 16 vCPUs (AMD EPYC).", "r²SCAN+rVV10 relaxation of a slab in our DFT code, 2 runs (100 to 160 atoms): 239 to 814 s each on 16 vCPUs (AMD EPYC, Intel Xeon).", "search of a film's placings with the learned potential PET-MAD and D3 (160 atoms): 101 s on 16 vCPUs (AMD EPYC)."]}